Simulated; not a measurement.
{"fragment": "Ta(CH3O)2", "formula": "TaC2H6O2", "face": "TaSi₂(10-12)", "about": "Part of a network of reactions for the thermal atomic layer deposition of TaSi2 on itself. The slab was cut from the crystal at rev-vdW-DF2's lattice (a = 4.800, c = 6.586 Å), and is 7.6 Å thick, with its lowest 52% of atoms held and Si outermost. In rev-vdW-DF2 it had the lowest surface energy of 24 endings of 6 low-index faces that aren't polar, each in its smallest cell, at chemical potentials midway between those of the film's equilibria with its two neighbouring solids. In rev-vdW-DF2's tests of this slab with Cl, CO and an adatom, a finer k-mesh than the energies' moved an energy of adsorption by up to 0.009 eV (0.6%), a wider cell (where the site was the same) by 0.01 eV (0.7%), and more held layers by 0.06 eV (3.8%), where the percentages are of those energies' mean size.", "method": "Plane-wave PAW DFT. rev-vdW-DF2 made the structures and vibrations, from starts that learned potentials proposed, and r²SCAN+rVV10, optB88-vdW and RPBE are single points on those structures. optB88-vdW is close kin to rev-vdW-DF2, so their agreement shows little, and RPBE has no dispersion, so it binds large fragments too weakly. A star marks what is adsorbed. Each fragment is alone in its cell on a clean face, where a film that grows is crowded and rough. Energies are electronic, with no zero-point energy unless they say so. The slab is Ta27Si60, with its lowest 45 atoms held, in a cell of 1.53 nm² by 25 Å, with a dipole correction. Its k-mesh is 2×2 shifted for structures and 3×3 shifted for energies, which are extrapolated from a Gaussian smearing of 0.2 eV. Each energy had a search for lower electronic states. rev-vdW-DF2's also tested for a magnet, and the other methods have spin only where it found one. Free molecules and solids were relaxed in rev-vdW-DF2 too, in cells and meshes of their own, and each method has one cutoff for them and the slab. Atoms count as bonded within 1.22 times the sum of their covalent radii plus 0.1 Å, and hollows of different stacking aren't told apart. Wavenumbers are with the slab held still, so by the reduced mass the stretch of a bond to one of its atoms is too low, by up to about half where that atom is much the lighter.", "search": "The learned potential PET-MAD relaxed 112 starts, which were made by docking it at random sites. It then tried 96 changes to the lowest. Another learned potential relaxed 144 more starts. DFT relaxed 5 of the proposed structures.", "known_errors": ["Against 9 binding energies of H, O and small molecules on Ru, Rh and Ir, derived from measurements, the mean absolute error was 0.33 eV (29% of the mean size) in rev-vdW-DF2, 0.49 (43%) in r²SCAN+rVV10, 0.33 (29%) in optB88-vdW and 0.29 (25%) in RPBE. In rev-vdW-DF2, all of them were too strong. RPBE's error is mostly that of NH₃ and two alkanes, which it binds too weakly or not at all. In rev-vdW-DF2, 7 differences between them of over 0.2 eV (0.61 on average) were 25% off, and 100% had the right sign. So rev-vdW-DF2 missed our pass mark (0.2 eV and 25%, with differences under 50% off and 85% right in sign). Trends between faces are barely tested. No measured case had a halogen, a precursor or a large ligand, or was on Mo or a compound.", "In all 26 whole reactions that were checked against tabulated enthalpies (of metal halides, carbonyls and RuO₄), all four methods put the way from the gaseous precursor to the film too far uphill, by a mean 1.6 to 1.9 eV a molecule (47% to 57% of the mean size). Their spread doesn't show this error, and how it's shared among the steps is unknown.", "A random 75 early fragments were searched again, about three times as hard and from another seed. In rev-vdW-DF2 that found a state over 0.1 eV lower (3% of a mean formation energy) in 6 of them, by at most 0.8 eV. The larger ones among them had had about 50 to 65 starts on PET-MAD, where later ones have 112."], "first_starts_that_became_something_else_on_PET-MAD": {"Ta(CH3O)* + CH3O*": 1}, "formation_energy_eV": {"reaction": "Ta(solid) + 2 CH4(g) + 2 H2O(g) → Ta(CH3O)2* + 3 H2(g)", "rev-vdW-DF2": -0.39, "r²SCAN+rVV10": -0.43, "optB88-vdW": -0.56, "RPBE": 0.6, "range": "1.16 eV, 234% of their mean size (0.17 eV without RPBE)", "signs": "differ, but only by RPBE's"}, "in_rev-vdW-DF2": {"bonded": "Ta to 5 Si and 2 Ta; O to 1 Si", "bonds_to_the_slab_Å": {"Ta1–Si(s)": [2.56, 2.62, 2.72, 2.72, 2.88], "Ta1–Ta(s)": [3.15, 3.34], "O11–Si(s)": [1.78]}, "own_bonds_Å": {"Ta1–O6": 1.89, "C2–O6": 1.41, "Ta1–O11": 2.25, "C7–O11": 1.45}, "bader_charge_e": 0.18, "bader_charges_e": {"Ta1": 1.49, "C2": 0.53, "O6": -1.13, "C7": 0.43, "O11": -1.31}, "work_function_eV": {"clean": 4.94, "with_it": 4.22}, "d_band_centre_of_the_bonded_atoms_when_clean_eV": 0.62, "largest_move_of_a_slab_atom_Å": 0.25, "poses_and_their_eV_above_it_on_the_structures_mesh": [["Ta to 5 Si and 2 Ta; O to 1 Si", 0.0], ["Ta to 5 Si and 2 Ta; O to 1 Si", 0.09], ["Ta to 5 Si and 2 Ta; O to 1 Ta", 0.27], ["Ta to 3 Si and 3 Ta; O to 1 Ta", 0.31]], "structure_Å": "Ta1 0.00 0.00 0.96; C2 0.65 1.40 3.78; H3 1.62 1.86 3.53; H4 -0.11 2.20 3.86; H5 0.73 0.87 4.74; O6 0.28 0.50 2.77; C7 0.72 -2.82 2.41; H8 0.96 -2.21 3.29; H9 0.32 -3.79 2.72; H10 1.62 -2.97 1.79; O11 -0.30 -2.12 1.66; Si(s) -0.15 0.21 -1.64; Ta(s) 0.62 2.78 -0.78; Ta(s) -2.53 -0.75 -0.76; Si(s) 1.69 -1.35 -0.68; Si(s) 2.33 1.01 -0.02; Si(s) -0.89 -2.57 0.04; Si(s) -1.75 1.65 0.09"}, "run_times": ["a search for a fragment's poses with the learned potential PET-MAD (98 atoms): 866 s on 16 vCPUs (AMD EPYC).", "relaxations with a learned potential, and not DFT (98 atoms): 43 s on one shared H100.", "rev-vdW-DF2 relaxation of a slab, 6 runs (87 to 98 atoms): 36 to 1,431 s each on 16 vCPUs (AMD EPYC, Intel Xeon).", "rev-vdW-DF2 single point on a slab, with a search for lower electronic states, 3 runs (87 to 98 atoms): 24 to 350 s each on 16 vCPUs (AMD EPYC).", "r²SCAN+rVV10 single point on a slab, with a search for lower electronic states, 2 runs (87 to 98 atoms): 135 to 259 s each on 16 vCPUs (AMD EPYC).", "optB88-vdW single point on a slab, with a search for lower electronic states, 2 runs (87 to 98 atoms): 43 to 84 s each on 16 vCPUs (AMD EPYC).", "RPBE single point on a slab, with a search for lower electronic states, 2 runs (87 to 98 atoms): 48 to 78 s each on 16 vCPUs (AMD EPYC, Intel Xeon).", "rev-vdW-DF2 force constants of an adsorbate by finite differences in the DFT code, 2 runs (98 atoms): 626 to 755 s each on 16 vCPUs (AMD EPYC)."]}